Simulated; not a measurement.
{"formula": "InRuF6", "space_group": "C2/m", "property": "orbital make-up of the electronic states", "method": {"name": "r²SCAN+rVV10, with Löwdin's projections of the states", "program": "our DFT code", "known_error": "In our tests on 61 crystals, our DFT code and VASP agreed within 0.05 eV on a centre and 1 point on a share nine times in ten, but another choice of orbitals often changes a share by 10 to 60% of itself, and typically moves a centre by 0.1 eV, or by 0.3 for an early metal's d and 0.7 for a metal's p."}, "notes": ["Our DFT code projects the states on free atoms' orbitals, made orthogonal by Löwdin's method, and our own script averages over energy, so counts and shares are approximate.", "A shell's centre is the mean energy of the middle 80% of its filled states, over all its element's atoms, and its marks are the means around their 10% and 90% points. Its count includes its share of the bonds, so a formally empty shell has one too.", "What a shell has below the lowest energy that is counted, as in the 2s bands of N, O and F, is left out, so its count can be short.", "Energies are from the valence-band top, and states are counted down to −12 eV, or −17 for In 5s. A shell may have gaps between its marks, so its centre is a mean and needn't be a level. Weight in a distant band can pull a mark far out, and the centre too.", "The shares of the highest filled and the lowest empty state are means over any states that are degenerate with them. Those within 0.3 eV can differ, since a flatter band nearby can outweigh that state.", "The rest of the states lies in shells that aren't named, such as most elements' outer s, or in no orbital, as between the atoms. Most metals' empty p shells aren't projected on, so their neighbours' counts and shares take in part of that weight.", "These states are calculated without spin–orbit coupling, which would split In 5p.", "The remaining notes are on the crystal's structure and ground state.", "Without a U, the gap in r²SCAN+rVV10 of a compound with moments on an open d shell can be several times too narrow.", "r²SCAN+rVV10 can choose the wrong magnetic order, or give one to a crystal that really has none."], "caution": "The crystal's structure or ground state is in some doubt; see the notes after the results.", "values": {"filled_shells": {"In 5s": {"electrons_per_atom": 0.4, "centre_eV": -7.74, "lower_mark_eV": -8.5, "upper_mark_eV": -2.4}, "In 5p": {"electrons_per_atom": 0.5, "centre_eV": -6.5, "lower_mark_eV": -7.6, "upper_mark_eV": -4.0}, "Ru 4d": {"electrons_per_atom": 6.0, "centre_eV": -2.35, "lower_mark_eV": -7.0, "upper_mark_eV": -0.1}, "F 2p": {"electrons_per_atom": 5.5, "centre_eV": -5.37, "lower_mark_eV": -7.2, "upper_mark_eV": -4.1}}, "shares_within_0.3_eV_of_the_valence_band_top_percent": {"Ru 4d": 79, "F 2p": 19, "In 5p": 1, "the rest": 1}, "shares_within_0.3_eV_of_the_conduction_band_bottom_percent": {"Ru 4d": 85, "F 2p": 13, "the rest": 1}, "shares_of_the_highest_filled_state_percent": {"Ru 4d": 78, "F 2p": 21, "the rest": 1}, "shares_of_the_lowest_empty_state_percent": {"Ru 4d": 86, "F 2p": 12, "In 5p": 1, "the rest": 1}}, "structure": {"cell": {"a": 5.159, "b": 8.061, "c": 5.157, "beta": 102.66}, "sites": [["In", "2a", 0, 0, 0], ["Ru", "2d", 0, 0.5, 0.5], ["F", "4i", 0.23, 0, 0.717], ["F", "8j", 0.2264, 0.3424, 0.7562]], "relaxed_in": "r²SCAN+rVV10", "starting_structure": "a calculated one from the Alexandria database"}, "ground_state": {"method": "r²SCAN+rVV10", "program": "our DFT code", "energy_above_hull_meV_per_atom": 75, "magnetic_order": "antiferromagnetic"}, "notes_on_the_results": {"notes": ["The remaining notes are on the crystal's structure and ground state.", "The ground state leaves out spin–orbit coupling, which is strong on Ru, and can change or remove the moments, and with them the order and any gap."]}, "run_times": {"this_property": ["Our DFT code, r²SCAN+rVV10 single point with density of states (16 atoms, 140 k-points, 1,040-point k-mesh for the density of states, spin-polarised): 1.9 min on 16 vCPUs (Intel Xeon)."]}}